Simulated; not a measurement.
{"film": "amorphous In–Zn oxide (In:Zn = 1:2)", "defect": "one added H", "method": "Plane-wave PAW DFT in VASP 6.6.1, with the potentials In_d, Ga_d_GW, Zn, O and H, at 450 eV, in a periodic amorphous cell of about 72 metal atoms, made self-consistent at the one k-point (¼, ¼, ¼). Each run begins with a rough one in PBEsol, which in a charged cell gives a BRMIX warning, as it starts from neutral atoms. Every run is a single point at a structure that r²SCAN relaxed in our DFT code, in a cell that a learned potential had quenched. A defect's structure is a minimum from a search about one site. It needn't be the lowest there, nor its charge the stable one. The cell has one defect for about 100 O, and a uniform background cancels any charge. Its O are matched to the perfect film's by the least movement, which also names any vacant site, and a distance from the defect is from the nearest of that site and its H. The O K edge is the absorption of X-rays by one O's 1s electron, in the dipole approximation, as the mean of three polarisations. The cell is made self-consistent, without spin, with a whole 1s electron or half of one taken from that O and from the cell, in the meta-GGA r²SCAN or LAK. With that density held, the empty levels are found at four special k-points. A line's energy is its level, plus the cost in total energy of the whole hole in the same functional, plus one constant for each method, which puts crystalline ZnO's highest peak at 537.6 eV, the median of seven published spectra, which span 1.1 eV. Lines are Gaussians, 1 eV wide at half height, and there are no vibrations or excitations of a second electron. Everything is for 528 to 548 eV. The edge is where the cross-section first reaches 0.25 Mb, the mean energy is weighted by it, and a peak is a maximum that stands out by 3% of the highest. An initial-state shift is the depth of r²SCAN's 1s level with no hole, less the mean in the perfect cell. For that, the levels of the half of the atoms that lie furthest from the defect are aligned with the perfect cell's. The O is the hydroxyl's, or at a vacancy the one within 4 Å whose level the vacancy changes most, up or down. It's compared with the O at the same site of the perfect film. A film's spectrum would be the mean over all its O. The initial-state shifts aren't corrected for the charged defect's periodic images or background. In, Ga and Zn count as bonded to O within 2.65, 2.35 and 2.5 Å, and to H within 2.45, 2.2 and 2.25, and H to O within 1.3.", "film's_making": "The film is modelled by 7 cubic, periodic and stoichiometric cells of 156 atoms, with no surface and no hydrogen of their own. A learned potential cooled each from a melt, at 10 K/ps from 1,900 to 700 K, at no pressure. 1 more of this film's cells was dropped for beginning to crystallise. r²SCAN relaxed the cells to zero pressure, though a cube keeps a shear stress of about 1 GPa, and aged them: it put a vacancy (neutral, and +2) or a proton at each O, or a hydride beside each metal atom, relaxed, undid that and relaxed again, and kept any form that was over 0.04 eV lower with no O–O or metal–metal bond. A wider search can still find lower ones. A sputtered or ALD film isn't made so, and its structure may differ.", "known_errors": "At three sites in r²SCAN with a whole hole, a 3×3×3 mesh in place of the four k-points changed the cross-section by 1% on average, and moved the edge and peaks by at most 0.1 eV, though a faint peak can come or go. No larger cell was tried, and no second code has repeated a spectrum.", "lab_check": "Six measured peaks of crystalline β-Ga₂O₃, In₂O₃ and Mg(OH)₂ were compared with our nearest ones. On the scale that we had fixed beforehand, from the highest peaks of ZnO and MgO, r²SCAN's with a whole hole were 1.0 eV off on average, or 30% of the peaks' spacing, which misses our bar of 15%. That matched different peaks of MgO, so after seeing the spectra we set the scale here on ZnO alone. On it the miss is 0.5 eV (15%) with a whole hole in either functional, which is no fresh test. Half a hole does as well on the oxides, but gives no separate first peak in the hydroxide. The heights weren't checked, and we found no measured spectrum of a film like these or of a defect.", "series": "O K edges: added H atoms in amorphous In–Zn oxide (In:Zn = 1:2)", "cell": {"name": "cell 6, site 146", "atoms_with_no_defect": "In24 Zn48 O84", "side_Å": 12.61, "film's_density_g/cm³": 6.17}, "charge": "+1", "hydrogen_is": "a hydroxyl", "atoms_within_4_Å_of_the_defect_or_described_below,_by_their_numbers_in_this_cell,_xyz_in_Å": "H 156: 0.00 0.00 0.00; O 93: -0.51 -0.65 -0.52; O 84: -0.21 2.10 0.74; O 143: 1.39 -1.08 1.41; In 18: -0.87 0.65 -2.22; In 9: 0.57 0.72 2.32; In 19: 1.20 -2.24 -0.35; In 15: -2.62 -0.53 0.47; O 151: 1.25 0.88 -2.27; O 73: -1.51 0.12 2.28; O 153: -2.86 -0.31 -1.75; O 117: -3.04 1.70 0.36; In 3: 0.46 3.42 -0.64; O 116: -0.99 2.79 -2.12; In 17: -1.97 2.34 2.09; O 86: 1.67 -2.39 -2.36; O 146: -0.08 -3.82 0.18; O 128: -2.71 -2.72 0.05; O 120: 2.17 2.02 2.53; Zn 67: 2.19 -0.71 -3.18; Zn 45: 3.38 -1.30 1.61; Zn 60: -1.39 -3.53 -1.24", "about_this_form": ["The film doesn't go back once this defect is undone, so its changes include a lasting rearrangement."], "O": "atom 93", "is": "a hydroxyl's O", "neighbours_(and_how_many_O_each_metal_has)": "In at 2.17 Å (5 O), In at 2.33 Å (6 O), In at 2.34 Å (5 O); H at 0.970 Å", "from_the_defect_Å": 0.97, "in_the_perfect_film": "In at 2.07 Å (5 O), In at 2.16 Å (5 O), In at 2.19 Å (6 O)", "moved_from_there_Å": 0.09, "initial-state_shift_in_r²SCAN_eV": 1.14, "of_which_the_change_from_the_perfect_film_eV": 1.62, "absorption_in_the_perfect_film": {"cross-section_in_Mb_at_every_0.5_eV_from_528_eV": {"r²SCAN, whole hole": "0.00 0.00 0.00 0.01 0.03 0.10 0.26 0.55 0.86 0.96 0.89 0.77 0.61 0.52 0.52 0.51 0.49 0.49 0.48 0.54 0.72 0.86 0.80 0.60 0.47 0.43 0.41 0.40 0.37 0.35 0.35 0.35 0.36 0.38 0.39 0.39 0.40 0.39 0.40 0.44 0.47", "r²SCAN, half a hole": "0.00 0.00 0.01 0.03 0.08 0.18 0.34 0.60 0.85 0.98 1.05 0.92 0.71 0.65 0.63 0.61 0.60 0.55 0.53 0.69 0.90 1.00 0.90 0.73 0.61 0.56 0.54 0.48 0.44 0.42 0.40 0.40 0.43 0.44 0.45 0.45 0.44 0.44 0.46 0.49 0.51", "LAK, whole hole": "0.00 0.00 0.00 0.01 0.04 0.11 0.28 0.58 0.86 0.93 0.85 0.76 0.61 0.52 0.51 0.49 0.48 0.48 0.46 0.51 0.69 0.83 0.77 0.58 0.46 0.41 0.40 0.39 0.37 0.35 0.35 0.34 0.35 0.37 0.38 0.38 0.39 0.38 0.40 0.45 0.47"}, "peaks_in_eV_(and_Mb)": {"r²SCAN, whole hole": "532.4 (0.96), 538.6 (0.87)", "r²SCAN, half a hole": "533.0 (1.05), 538.5 (1.00)", "LAK, whole hole": "532.4 (0.93), 538.6 (0.83)"}, "edge_eV": {"r²SCAN, whole hole": 530.99, "r²SCAN, half a hole": 530.76, "LAK, whole hole": 530.92}, "mean_energy_eV": {"r²SCAN, whole hole": 538.35, "r²SCAN, half a hole": 538.33, "LAK, whole hole": 538.32}}, "absorption_with_the_defect": {"cross-section_in_Mb_at_every_0.5_eV_from_528_eV": {"r²SCAN, whole hole": "0.00 0.00 0.00 0.00 0.00 0.00 0.00 0.00 0.02 0.06 0.17 0.43 0.80 1.03 1.10 1.17 1.11 0.90 0.85 0.85 0.77 0.71 0.66 0.67 0.75 0.79 0.73 0.59 0.47 0.41 0.36 0.32 0.31 0.32 0.35 0.37 0.34 0.36 0.40 0.43 0.45", "r²SCAN, half a hole": "0.00 0.00 0.00 0.00 0.00 0.00 0.00 0.01 0.04 0.10 0.22 0.45 0.72 0.83 0.81 0.83 0.82 0.83 0.94 1.00 0.99 0.89 0.82 0.88 1.01 1.05 0.95 0.78 0.65 0.55 0.46 0.41 0.39 0.42 0.43 0.38 0.39 0.43 0.46 0.49 0.50", "LAK, whole hole": "0.00 0.00 0.00 0.00 0.00 0.00 0.00 0.00 0.02 0.06 0.15 0.38 0.75 1.04 1.18 1.25 1.16 0.89 0.79 0.80 0.74 0.70 0.65 0.63 0.70 0.76 0.71 0.59 0.47 0.40 0.35 0.32 0.31 0.31 0.33 0.36 0.35 0.35 0.39 0.41 0.44"}, "peaks_in_eV_(and_Mb)": {"r²SCAN, whole hole": "535.6 (1.18), 540.4 (0.79)", "r²SCAN, half a hole": "537.7 (1.00), 540.4 (1.05), 544.8 (0.44)", "LAK, whole hole": "535.6 (1.26), 540.5 (0.76)"}, "edge_eV": {"r²SCAN, whole hole": 533.19, "r²SCAN, half a hole": 533.08, "LAK, whole hole": 533.27}, "mean_energy_eV": {"r²SCAN, whole hole": 539.11, "r²SCAN, half a hole": 539.6, "LAK, whole hole": 539.08}}, "change_from_the_perfect_film_eV": {"edge": {"r²SCAN, whole hole": 2.2, "r²SCAN, half a hole": 2.32, "LAK, whole hole": 2.34}, "mean energy": {"r²SCAN, whole hole": 0.76, "r²SCAN, half a hole": 1.27, "LAK, whole hole": 0.76}}, "run_times": ["r²SCAN ground state, with core levels and field gradients, in VASP, 2 runs (156 to 157 atoms): 397 to 531 s each on 16 vCPUs (AMD EPYC).", "r²SCAN single point with a core hole, and its absorption at that density, in VASP, 2 runs (156 to 157 atoms): 1,570 to 2,025 s each on 16 vCPUs (Intel Xeon).", "r²SCAN single point with half a core hole, and its absorption at that density, in VASP, 2 runs (156 to 157 atoms): 1,584 to 1,631 s each on 16 vCPUs (AMD EPYC, Intel Xeon).", "LAK single point with a core hole, and its absorption at that density, in VASP, 2 runs (156 to 157 atoms): 1,353 to 2,690 s each on 16 vCPUs (AMD EPYC, Intel Xeon).", "LAK ground state, with core levels and field gradients, in VASP, 2 runs (156 to 157 atoms): 445 to 499 s each on 16 vCPUs (Intel Xeon)."]}